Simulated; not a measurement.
{"formula": "SrCaHf2O6", "space_group": "Pmc2_1", "property": "Pockels effect", "method": {"name": "r²SCAN perturbation theory for χ⁽²⁾, the Raman tensors, the Born charges and the vibrations at Γ, in a clamped cell at 0 K and at low optical frequency", "program": "The DFT code, with our own scripts for combining those by Veithen, Gonze and Ghosez's formula", "known_error": "In our tests on ten bulk crystals with gaps over 1.5 eV in r²SCAN, a main entry was typically 16% from the measured one and 0.6 to 1.3 times it, but three or four times off against films of AlN and GaN, and other entries were rougher."}, "notes": ["r is in Voigt's notation, with x, y and z along a, b and c. Symmetry gives the entries that aren't listed, and all change sign in the inverted crystal.", "Each largest value is over all polarisations of the light and directions of the field. The field's sense, which isn't given, is the one that makes r positive, and its parts' signs follow that.", "A field E changes the refractive index n by −n³rE/2.", "The values leave out spin–orbit coupling.", "The remaining notes are on the crystal's structure and ground state.", "The gap in r²SCAN is typically 20 to 30% too narrow, by our tests."], "values": {"largest_r_pm_per_V": 0.91, "largest_n3r_pm_per_V": 7.51, "largest_n3r_over_the_permittivity_along_the_field_pm_per_V": 0.23, "of_the_largest_r": {"light_polarised": "at θ = 46° from z and φ = 0° from x", "field": "at θ = 71° from z and φ = 0° from x", "electrons_part_pm_per_V": 0.07, "ions_part_pm_per_V": 0.84, "clamped_permittivity_along_the_field": 33.0, "vibrations_that_give_most": [{"frequency_cm-1": 169, "part_pm_per_V": 0.37, "kinetic_energy": "75% on O and 12% on Sr"}, {"frequency_cm-1": 182, "part_pm_per_V": -0.37, "kinetic_energy": "53% on O, 25% on Hf and 13% on Sr"}, {"frequency_cm-1": 128, "part_pm_per_V": 0.28, "kinetic_energy": "37% on Sr, 27% on O, 18% on Hf and 17% on Ca"}]}, "of_the_largest_n3r_over_the_permittivity": {"light_polarised": "at θ = 46° from z and φ = 0° from x", "field": "at θ = 61° from z and φ = 0° from x", "refractive_index": 2.019, "r_pm_per_V": 0.9, "electrons_part_pm_per_V": 0.07, "ions_part_pm_per_V": 0.83, "clamped_permittivity_along_the_field": 32.1, "vibrations_that_give_most": [{"frequency_cm-1": 169, "part_pm_per_V": 0.34, "kinetic_energy": "75% on O and 12% on Sr"}, {"frequency_cm-1": 182, "part_pm_per_V": -0.34, "kinetic_energy": "53% on O, 25% on Hf and 13% on Sr"}]}, "r_pm_per_V": {"r51": 0.86, "r13": 0.34, "r42": 0.29, "r23": 0.28, "r33": 0.25}, "electrons_parts_pm_per_V": {"r51": 0.06, "r13": 0.06, "r42": 0.0, "r23": 0.0, "r33": 0.02}, "ions_parts_pm_per_V": {"r51": 0.8, "r13": 0.29, "r42": 0.29, "r23": 0.28, "r33": 0.23}, "refractive_indices_for_light_polarised": {"along a": 2.015, "along b": 2.025, "along c": 2.023}}, "structure": {"cell": {"a": 8.074, "b": 5.661, "c": 5.77}, "sites": [["Sr", "2a", 0, 0.2396, 0], ["Ca", "2b", 0.5, 0.2573, 0.0815], ["Hf", "4c", 0.2549, 0.2489, 0.5367], ["O", "2a", 0, 0.3242, 0.5529], ["O", "2b", 0.5, 0.1512, 0.4994], ["O", "4c", 0.2118, 0.0429, 0.244], ["O", "4c", 0.3031, 0.4548, 0.8301]], "relaxed_in": "r²SCAN", "starting_structure": "a calculated one from the Alexandria database"}, "ground_state": {"method": "r²SCAN", "program": "dft", "energy_above_hull_meV_per_atom": 10, "magnetic_order": "none"}, "notes_on_the_results": {"notes": ["The electrons' response keeps r²SCAN's own gap, which is about 4.9 eV on its k-mesh, though a mesh can miss the band edges. The cell is clamped, as above its acoustic resonances, so the part that a piezoelectric strain adds is left out.", "The product n³r is largest for about the same light and field as r."]}, "run_times": {"this_property": ["r²SCAN DFPT Raman tensors and χ⁽²⁾ with their ground state (20 atoms, 18 k-points, 48-point k-mesh for the density and further k-points of its own for the field's response): 5.5 min on 16 vCPUs (Intel Xeon).", "r²SCAN DFPT Γ-point phonons, permittivity and Born charges with their ground state (20 atoms, 36 k-points, further k-points of its own for the field's response): 96 s on 16 vCPUs (Intel Xeon).", "Together these used 1.9 vCPU-hours."]}}